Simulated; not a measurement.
{"formula": "Pd2Ga", "space_group": "Pnma", "property": "relaxed structure and ground state", "method": {"name": "r²SCAN+D3", "program": "dft", "in_general": "The crystal is relaxed with density functional theory in a plane-wave PAW code, using r²SCAN+D3, with spin. That is r²SCAN, a meta-GGA functional, with the D3(BJ) correction for dispersion forces. DFT starts from a learned potential's guess (PET-MAD or PET-OMat) where that lies near the starting structure, and from the starting structure too where the guess goes far. A few collinear magnetic orders are tried wherever a moment survives, and the relaxation keeps the starting symmetry unless such an order lowers it. All this is at 0 K, for perfectly ordered crystals, without zero-point energy, spin–orbit coupling or a Hubbard U. D3 adds an attraction between pairs of atoms, whose strength goes by their elements and their numbers of neighbours. It is used with Becke–Johnson damping and without its three-body term. D4 has one, but its pair terms differ too, since they depend on charges and have other fitted numbers. In the binding between layers, chains or molecules, that difference outweighed the triples in about half of 38 crystals that we compared. For some elements the pairs' strength can change abruptly with the number of neighbours, which put steps of up to 75 meV per atom in the energies of their measured crystals as we scaled the cells. Such steps turned up with Cr, Mn, Fe, Co, Ni, Ge, Mo, Tc, Ru, Pd, In, Sn, W, Re, Tl and Pb, though seldom with some of them."}, "notes": ["The dispersion term of r²SCAN+D3 can change abruptly with an atom's number of neighbours. As we scaled measured crystals' cells, this put steps of up to 2 meV per atom in the energies of some with Pd. We didn't check this crystal or its elements' references for such a step. One could make its cell and energy wrong."], "structure": {"cell": {"a": 5.487, "b": 4.041, "c": 7.757}, "sites": [["Pd", "4c", 0.0413, 0.25, 0.2082], ["Pd", "4c", 0.164, 0.25, 0.5664], ["Ga", "4c", 0.204, 0.25, 0.8925]], "relaxed_in": "r²SCAN+D3", "starting_structure": "a measured one from the Crystallography Open Database", "before_relaxation": {"space_group": "Pnma", "cell": {"a": 5.483, "b": 4.056, "c": 7.786}, "sites": [["Pd", "4c", 0.0429, 0.25, 0.2106], ["Pd", "4c", 0.1651, 0.25, 0.5666], ["Ga", "4c", 0.2016, 0.25, 0.8932]]}}, "values": {"volume_Å3_per_atom": 14.33, "density_g_per_cm3": 10.91, "formation_energy_eV_per_atom": -0.662, "band_gap_eV": 0.0, "magnetic_order": "none"}, "measured": ["Measured at 295 K: a = 5.483 Å, b = 4.056 Å and c = 7.786 Å (Kovnir et al., Zeitschrift für Kristallographie - New Crystal Structures 223, 7, 2008; COD 8102983). The relaxed volume is 0.7% smaller. In the measured cell, the relaxed fractional coordinates put every atom within 0.03 Å of its measured place."], "notes_on_the_results": {"notes": ["Relaxed Pd₂Ga: space group Pnma, 12 atoms in the primitive cell, 14.33 Å³ per atom, 10.91 g/cm³", "Neighbours: Pd1 has 5 Ga (2 at 2.55, 1 at 2.61 and 2 at 2.84 Å) and 8 Pd at 2.81 to 2.97 Å. Pd2 has 5 Ga (4 at 2.54 and 1 at 2.98 Å) and 8 Pd at 2.81 to 2.97 Å. Ga has 10 Pd at 2.54 to 2.98 Å. The shortest Ga–Ga distance is 3.45 Å.", "Formation energy: −0.662 eV per atom, from fcc Pd (space group Fm-3m, ferromagnetic in r²SCAN+D3, unlike the real metal; the moments lower it by about 10 meV per atom) and α-Ga (space group Cmce).", "Magnetism: no moments. No lower state came from starting with parallel spins.", "Band gap (r²SCAN+D3): none, so it is a metal. The density of states at the Fermi level, averaged over about 0.1 eV, is 0.39 per eV per atom."]}, "run_times": {"this_calculation": ["r²SCAN+D3 single point, 5 runs (12 atoms): from 9 s (48 k-points, spin-polarised) to 28 s (480 k-points) on 4 vCPUs (AMD EPYC), summing to 83 s.", "r²SCAN+D3 relaxation, 2 runs (12 atoms, 5 steps): 7 s (210 k-points) and 12 s (480 k-points) on 16 vCPUs (AMD EPYC).", "r²SCAN+D3 single point with band energies (12 atoms, 280 k-points, bands at 240 k-points): 11 s on 16 vCPUs (AMD EPYC).", "s-dftd3, D3 dispersion energies at several volumes (12 atoms): 1 s on 4 vCPUs (Intel Xeon).", "Together these used 14 vCPU-minutes."]}}